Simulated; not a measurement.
{"material": "4 layers of GaSe, stacked as AbbA BaaB AccA CaaC", "series": ["4 layers of GaSe: the stacking changes"], "method": "Plane-wave PAW DFT in VASP, with static nuclei and a dipole correction, for a free-standing stack. It's relaxed in r²SCAN+rVV10 at 480 eV and 12×12 k-points, and again in each of rev-vdW-DF2, optB86b-vdW and LDA, on that method's own lattice. The lattice is the lone layer's. HSE06-D3(BJ) gives single points on the r²SCAN+rVV10 structures, at 350 eV and 6×6 k-points. Levels are generalised Kohn–Sham ones, on the mesh and the lines of symmetry, or for HSE06 on its mesh and at the main method's edges and valleys. Spin–orbit coupling is left out unless it's named, and starts with spin were tried in r²SCAN+rVV10. Each layer's type of structure is assumed, and it may never have been made in that form. The stacking is chosen, and keeps its threefold symmetry. It needn't be the lowest. The FFT grids are set by hand, so that compared runs share them, and VASP warns wherever one is under its accurate size.", "definitions": "A stacking's letters are its planes' sites from the bottom, with capitals for the anions and a space between layers. Two layers are parallel if the sites run the same way from the first plane of each to its second. The binding energy is against the layers alone on the same lattice, per area of one interface, and a spacing is between the facing planes of atoms. The potential's step is the electrostatic potential in the vacuum above less that below, and so is positive where the dipole points up. An electron's vacuum level is that much higher below than above. The polarisation is the dipole per area, which is ε₀ times the step. The moved electrons are those that cross the middle of a gap as the layers are put together.", "known_errors": ["Against measurements, r²SCAN+rVV10's mean absolute error, as a share of their mean, is 16% for the steps of BN's and four dichalcogenides' parallel stacks of 2 to 6 layers (chiefly Wang et al., arXiv:2108.07659, and Cao et al., arXiv:2407.20303; 14 values, mostly too low; 18% in changes between like cases, with 13 of 16 the right way; mark met); 0.3% for hexagonal layers' lattice constants, against their bulk crystals' (11 values, mostly too high; 2.2% in changes between like cases, with 53 of 53 the right way; mark met); 1.6% for the distances between layers' middles, against their bulk crystals' (13 values, mostly too high; 3.4% in changes between like cases, with 67 of 67 the right way; mark met). The marks are our own, and were set beforehand.", "r²SCAN+rVV10's steps are 10% off measured ones in bilayers and 20% in thicker stacks, for BN and dichalcogenides. It puts MoS₂'s above those of WS₂, MoSe₂ and WSe₂, where the one study of all four puts it lowest.", "The LDA has no long-range dispersion. Its binding energies in an early sample of bilayers differ from r²SCAN+rVV10's by 34% (144 cases, mostly below, and 50% at worst).", "Band edges and gaps weren't checked against measurements. These methods' gaps, HSE06's included, are usually under a free layer's quasiparticle gap."], "layers": [{"layer": "GaSe", "structure": "of GaSe's type", "r²SCAN+rVV10": {"own_lattice_constant_A": 3.751, "strain_percent": 0.0, "size_of_its_own_step_V": 0.0}}], "each_layer_against_the_one_below": ["antiparallel", "parallel", "antiparallel"], "lattice_constant_A": {"r²SCAN+rVV10": 3.751, "rev-vdW-DF2": 3.783, "optB86b-vdW": 3.773, "LDA": 3.706}, "binding_energy_meV_per_A2": {"r²SCAN+rVV10": 15.03, "LDA": 8.82}, "spacings_from_the_bottom_A": {"r²SCAN+rVV10": [3.328, 3.295, 3.327], "rev-vdW-DF2": [3.254, 3.221, 3.255], "optB86b-vdW": [3.254, 3.208, 3.253], "LDA": [3.143, 3.094, 3.142]}, "potential's_step_mV": {"r²SCAN+rVV10": -18.0, "rev-vdW-DF2": -23.2, "optB86b-vdW": -23.6, "LDA": -30.2, "HSE06-D3(BJ)": -15.8}, "methods_agree_on_its_sign": "yes", "polarisation_pC_per_m": {"r²SCAN+rVV10": -0.159, "rev-vdW-DF2": -0.205, "optB86b-vdW": -0.209, "LDA": -0.267, "HSE06-D3(BJ)": -0.14}, "rise_of_the_mean_potential_at_the_atoms_from_each_layer_to_the_next_mV": {"r²SCAN+rVV10": [8.3, -18.7, -7.4], "rev-vdW-DF2": [12.7, -24.7, -11.4], "rev-vdW-DF2 with spin–orbit coupling": [12.8, -24.7, -11.5], "optB86b-vdW": [11.6, -24.5, -10.6], "LDA": [11.3, -32.3, -9.3], "HSE06": [9.0, -16.1, -8.6]}, "electrons_moved_up_across_each_gap_1e12_per_cm2": {"r²SCAN+rVV10": [-0.07, 0.65, 0.04]}, "gap_eV": {"r²SCAN+rVV10": 1.717, "rev-vdW-DF2": 1.041, "rev-vdW-DF2 with spin–orbit coupling": 1.022, "optB86b-vdW": 1.125, "LDA": 1.209, "HSE06": 2.13}, "valence_and_conduction_edges_against_the_vacuum_above_eV": {"r²SCAN+rVV10": [-5.506, -3.789], "rev-vdW-DF2": [-5.454, -4.413], "rev-vdW-DF2 with spin–orbit coupling": [-5.431, -4.409], "optB86b-vdW": [-5.42, -4.295], "LDA": [-5.357, -4.149], "HSE06": [-5.74, -3.611]}, "their_places": {"r²SCAN+rVV10": ["0.07 of the way from Γ to K, with 13%, 35%, 37% and 14% on the layers from the bottom", "Γ, with 20%, 32%, 30% and 18% on the layers from the bottom"], "rev-vdW-DF2 with spin–orbit coupling": ["0.11 of the way from Γ to K, with 14%, 34%, 36% and 16% on the layers from the bottom", "Γ, with 22%, 30%, 28% and 20% on the layers from the bottom"], "HSE06": ["0.08 of the way from Γ to M, with 13%, 36%, 37% and 14% on the layers from the bottom", "Γ, with 20%, 32%, 30% and 18% on the layers from the bottom"]}, "r²SCAN+rVV10_structure": {"cell_A": [[3.2484, -1.8754, 0.0], [3.2484, 1.8754, 0.0], [0.0, 0.0, 43.0]], "fractional_positions": {"Se": "0.0000 0.0000 0.1630; 0.0000 0.0000 0.2737; 0.3333 0.3333 0.3511; 0.3333 0.3333 0.4617; 0.0000 0.0000 0.5383; 0.0000 0.0000 0.6489; 0.6667 0.6667 0.7263; 0.6667 0.6667 0.8370", "Ga": "0.3333 0.3333 0.1901; 0.3333 0.3333 0.2466; 0.0000 0.0000 0.3781; 0.0000 0.0000 0.4347; 0.6667 0.6667 0.5653; 0.6667 0.6667 0.6219; 0.0000 0.0000 0.7534; 0.0000 0.0000 0.8099"}}, "run_times": ["r²SCAN+rVV10 relaxation in VASP, 2 runs (4 atoms): 342 to 407 s each on 8 vCPUs (AMD EPYC).", "r²SCAN+rVV10 relaxation in VASP, 4 runs (16 atoms): 1,217 to 2,134 s each on 32 vCPUs (AMD EPYC, Intel Xeon).", "r²SCAN+rVV10 relaxation in VASP (4 atoms): 218 s on 16 vCPUs (AMD EPYC).", "r²SCAN+rVV10 single point and bands in VASP (16 atoms): 939 s on 32 vCPUs (AMD EPYC).", "rev-vdW-DF2 relaxation in VASP, 2 runs (4 atoms): 113 to 240 s each on 8 vCPUs (Intel Xeon).", "rev-vdW-DF2 relaxation in VASP (16 atoms): 1,231 s on 16 vCPUs (AMD EPYC).", "rev-vdW-DF2 single point and bands in VASP (16 atoms): 343 s on 32 vCPUs (AMD EPYC).", "rev-vdW-DF2 single point and bands with spin–orbit coupling in VASP (16 atoms): 1,977 s on 32 vCPUs (AMD EPYC).", "optB86b-vdW relaxation in VASP, 2 runs (4 atoms): 100 to 213 s each on 8 vCPUs (AMD EPYC, Intel Xeon).", "optB86b-vdW relaxation in VASP (16 atoms): 824 s on 16 vCPUs (AMD EPYC).", "optB86b-vdW single point and bands in VASP (16 atoms): 303 s on 32 vCPUs (AMD EPYC).", "LDA relaxation in VASP, 2 runs (4 atoms): 64 to 106 s each on 8 vCPUs (AMD EPYC, Intel Xeon).", "LDA relaxation in VASP (16 atoms): 765 s on 16 vCPUs (Intel Xeon).", "LDA single point and bands in VASP (16 atoms): 294 s on 32 vCPUs (Intel Xeon).", "r²SCAN+rVV10 single points with spin in VASP (16 atoms): 1,264 s on 32 vCPUs (AMD EPYC).", "r²SCAN+rVV10 single points of the layers, together and alone, in VASP (16 atoms): 850 s on 32 vCPUs (AMD EPYC).", "HSE06-D3(BJ) single point in VASP (16 atoms): 1,885 s on 32 vCPUs (AMD EPYC)."]}